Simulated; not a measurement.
{"formula": "C16H10O6", "space_group": "P2_1/c", "property": "refractive index and optical absorption", "method": {"name": "r²SCAN+rVV10 by independent particles, moved to HSE06's gap, without excitons, local fields, phonons or spin–orbit coupling", "program": "dft", "known_error": "In our tests on three crystals of molecules or rare-gas atoms the refractive index was 6 to 9% too high, partly because their relaxed cells are denser than the measured ones."}, "notes": ["Local fields, which are strong in a molecule or a molecular ion, would lower the index most along its bonds, and can halve the birefringence, though they hardly changed a carbonate's.", "The onsets rest on HSE06's gap, which is too narrow in such crystals, and leave out excitons, which lower a real edge and so take back much of that error, or reverse it. In our two tests, that gap lay 0.3 and 0.4 eV above the measured edge of absorption.", "Coordinates of k are in the reciprocal axes of the conventional cell.", "The remaining notes are on the crystal's structure and ground state.", "In a crystal of molecules, the gap in r²SCAN+rVV10 was typically 35 to 45% narrower than by G₀W₀ in our tests."], "structure": {"cell": {"a": 7.824, "b": 7.948, "c": 10.552, "beta": 111.52}, "sites": [["C", "4e", 0.0122, 0.0435, 0.4383], ["C", "4e", 0.1248, 0.681, 0.1244], ["C", "4e", 0.143, 0.6623, 0.574], ["C", "4e", 0.1898, 0.0397, 0.7759], ["C", "4e", 0.2405, 0.6314, 0.2532], ["C", "4e", 0.2773, 0.5552, 0.659], ["C", "4e", 0.3754, 0.7365, 0.3389], ["C", "4e", 0.3914, 0.6043, 0.7899], ["H", "4e", 0.0559, 0.6245, 0.4722], ["H", "4e", 0.2049, 0.1836, 0.4199], ["H", "4e", 0.2936, 0.0691, 0.1225], ["H", "4e", 0.4626, 0.6955, 0.44], ["H", "4e", 0.4937, 0.5177, 0.8538], ["O", "4e", 0.0405, 0.0879, 0.6695], ["O", "4e", 0.1919, 0.0854, 0.4731], ["O", "4e", 0.2638, 0.1318, 0.8729]], "relaxed_in": "r²SCAN+rVV10", "starting_structure": "a measured one from the Crystallography Open Database"}, "values": {"refractive_index_at_long_wavelengths": 1.78, "electronic_permittivity": 3.18, "refractive_index_at_589_nm": 1.83, "refractive_index_at_589_nm_by_polarisation": {"at 25° from a": 1.58, "along b": 1.94, "at 46° from c": 1.96}, "birefringence_at_long_wavelengths": 0.344, "birefringence_at_589_nm": 0.382, "abbe_number": 22, "onset_of_direct_absorption_at_1_per_μm_eV": 4.65, "onset_above_band_gap_eV": 0.08, "onset_of_direct_absorption_at_10_per_μm_eV": 4.71, "direct_absorption_at_589_nm_per_μm": 0, "efficiency_of_an_ideal_solar_cell_0.5_μm_thick_by_direct_absorption_percent": 0.0}, "ground_state": {"method": "r²SCAN+rVV10", "program": "dft", "energy_above_hull_meV_per_atom": 217, "magnetic_order": "none"}, "notes_on_the_results": {"notes": ["Every transition is moved up by 0.82 eV, which makes the least direct gap 4.62 eV, as in HSE06. The band gap in HSE06 is 4.57 eV, and without phonons nothing is absorbed between the two.", "The transition across r²SCAN+rVV10's least direct gap, at the zone-boundary point k = (0.5, 0, 0), is weak: its Kane energy 2|p|²/m is 0.03 eV, as a mean over polarisations. The first transition at that point whose mean Kane energy is 1 eV or more lies 0.56 eV higher. But absorption is strong just above that gap, so the transition across the least direct gap doesn't describe the edge.", "Some polarisation reaches 1 per μm at 4.62 eV, and at 4.78 eV all of them do, a spread of 0.16 eV. The first polarisation lies along b and the last at 24° from a, 90° apart.", "Up to 12 eV, the mean ε₂, smoothed by 0.1 eV, has 5 peaks, of which the lowest in energy and the most prominent are 5.4 at 5.3 eV, 4.0 at 5.8 eV, 3.1 at 6.5 eV and 1.1 at 8.1 eV.", "The remaining notes are on the crystal's structure and ground state.", "Its volume ends 6% smaller than in the measured structure from which it began. The calculation leaves out thermal and zero-point expansion."]}, "run_times": {"this_property": ["HSE06 single point with band energies (64 atoms, 12 k-points, bands at 8 k-points): 43 s on 16 vCPUs (AMD EPYC).", "r²SCAN+rVV10 single point with independent-particle optics (64 atoms, 30 k-points, 261 bands, k·p interpolation between the k-points): 44 s on 16 vCPUs (AMD EPYC).", "r²SCAN+rVV10 single point with independent-particle optics (64 atoms, 30 k-points, 1 k-point for the optics, 95 empty bands): 29 s on 16 vCPUs (AMD EPYC).", "Together these used 31 vCPU-minutes."]}}